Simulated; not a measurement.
{"formula": "Ag2PO3F", "space_group": "C2/c", "property": "point defect", "of": {"defect": "Cd on Ag's site", "site": ["Ag", "4a", 0, 0, 0]}, "method": {"name": "HSE06 supercell at one k-point, with the atoms held where r²SCAN left them after a search in PBEsol, and corrected for its size", "program": "VASP 6.6.1, with our DFT code for the band gap and the permittivities, and pydefect 0.10.1 for the correction"}, "notes": ["Charges from +1 to −1 were calculated, in a supercell of 112 atoms whose images lie 10.8 Å apart. There, at one mean-value k-point, away from Γ, VASP relaxed twelve defect structures with PBEsol, and then, with r²SCAN, the best at each charge that the defect held. A relaxation stops, often at its first step in the second functional, once it is predicted to gain under 4 meV more in the first or 8 meV in the second, and that gain is counted. One that runs out of steps may have up to 50 meV left. The size correction (after Kumagai and Oba) uses a static permittivity of 7.5 to 9.1 by axis. Of three sites it is on the one that is lowest at a charge of +1, by 0.15 and 0.18 eV in PBEsol. Its other charges were started only there, and on another site its levels may differ.", "Only the nearest neighbours are listed, so longer bonds may be left out.", "The remaining notes are on the crystal's structure and ground state.", "r²SCAN puts Cu's and Ag's filled d levels too high, so such a compound's gap is typically 0.8 to 1.5 eV too narrow, and can close."], "caution": "Some of these results are doubtful; see the notes after them.", "values": {"host_band_gap_eV": 2.67, "stable_charges": [1, 0], "transition_levels": [{"charges": "+1/0", "above_valence_band_eV": 2.58, "below_conduction_band_eV": 0.09, "kind": "shallow donor"}]}, "structure": {"cell": {"a": 9.35, "b": 5.446, "c": 14.825, "beta": 84.83}, "sites": [["Ag", "4a", 0, 0, 0], ["Ag", "4e", 0, 0.0336, 0.25], ["Ag", "8f", 0.1255, 0.4466, 0.6768], ["P", "8f", 0.1947, 0.4506, 0.883], ["O", "8f", 0.0802, 0.2547, 0.8751], ["O", "8f", 0.1539, 0.1491, 0.1146], ["O", "8f", 0.1839, 0.3364, 0.3176], ["F", "8f", 0.1571, 0.4339, 0.4805]], "relaxed_in": "r²SCAN", "starting_structure": "a measured one from the Crystallography Open Database"}, "ground_state": {"method": "r²SCAN", "program": "our DFT code", "energy_above_hull_meV_per_atom": 4, "magnetic_order": "none"}, "notes_on_the_results": {"notes": ["VASP then ran HSE06 on two of the defect's structures and on the perfect cell, with the atoms held. Those are the states that were stable in r²SCAN or might become so, and the hybrid hasn't tested any other charge. The valence-band top is the perfect cell's highest level, moved by r²SCAN's step from its k-point to the true top, and the gap of 2.7 eV is HSE06's by our DFT code.", "As the Fermi level rises through the gap, the defect's charge goes from +1 to 0. (+1/0) is shallow: no deeper state of its electron was found, and a hydrogen-like model with a calculated band mass of 0.48 free-electron masses binds it by roughly 0.093 eV. No negative state was found to be stable in the gap.", "Counting from the valence-band top, the study from r²SCAN's energies, in the same gap, has (+1/0) shallow, about 0.093 eV from the conduction-band bottom by a hydrogen-like model.", "At a charge of +1, it has 4 O at 2.23 to 2.28 Å and 2 F at 2.57 Å, where Ag had 4 O at 2.38 to 2.46 Å and 2 F at 2.78 Å.", "In HSE06 some of the charge is in a band at a charge of 0, so that state is left out.", "At a charge of −1 the extra electrons spread widely from each of the search's usual starting structures that settled in PBEsol, whose conduction band lies too low. So four distorted starting structures were relaxed again at a k-point where that band lies 0.62 eV higher. None gave a settled structure with those electrons localised in the gap. A DX centre isn't ruled out.", "These further numbers aren't settled. A state at a charge of 0 isn't counted, since some of the charge is in a band. If it is counted, then by HSE06's own states, at +1 and 0, (+1/0) lies 0.19 eV inside the conduction band. The energy of so spread an electron depends on the cell. At its one k-point, the perfect crystal's lowest empty level lies 0.43 eV above the conduction-band bottom, and the electron gains up to 0.09 eV by exchange with itself.", "A shallow level's depth isn't the hybrid's own, since the model takes its mass and permittivity from the study in r²SCAN. HSE06 often makes so wide a gap too narrow, by a few tenths of an eV or, in the widest, by over 2 eV, so levels may lie further from one edge or both than is given, and one just inside the true gap may be missed."], "on_the_method": {"known_error": "Twenty donors' levels were 0.13 eV from measured ones on average, but the eight deeper than 0.1 eV were 0.3 off and the worst 1.2."}}, "run_times": {"this_property": ["Our DFT code, r²SCAN single point (28 atoms, 24 k-points): 15 s on 4 vCPUs (AMD EPYC).", "Our DFT code, HSE06 single point with band energies (28 atoms, 42 k-points, bands at 2 k-points): 7.6 min on 16 vCPUs (AMD EPYC).", "Our DFT code, r²SCAN single point with band energies (28 atoms, 54 k-points, bands at 4 k-points): 11 s on 16 vCPUs (AMD EPYC).", "Our DFT code, r²SCAN DFPT Γ-point phonons, permittivity and Born charges with their ground state (28 atoms, 72 k-points, further k-points of its own for the field's response): 6.0 min on 16 vCPUs (AMD EPYC).", "pydefect, finite-size charge corrections, 12 runs: 2 to 3 s each on 4 vCPUs (AMD EPYC), summing to 29 s.", "Its runs, timed or not, include those on the perfect crystal, and the semilocal search for the defect's structures."]}}